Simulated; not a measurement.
{"material": "amorphous SiO₂/largely crystalline HfO₂ with an oxide layer of 75% Sc and 25% Ga", "family": "dipole layers between amorphous silica and largely crystalline hafnia", "design": {"dopant": "Ga", "codopant": "Sc", "share": 75}, "added_cations_1e14_per_cm2": {"Ga": 1.81, "Sc": 5.44}, "method": "Learned potentials made this structure. NEP89 quenched the two films, and PET-MAD relaxed them, and then, with every mass set to 25 u, melted the middle of the stack at 5000 K, held it at 3200 K for 4.5 ps, cooled it to 1400 K in 9 ps and then to 100 K, and relaxed it. r²SCAN at 500 eV (PAW, Γ point, dipole correction) then relaxed it for up to 12 steps, towards 0.12 eV/Å. Atoms tagged 0 stayed where the potentials put them, and those tagged 2 moved as one body. The undoped stacks' and crystalline oxides' values were calculated beforehand in the DFT code, with the same PAW files. A threshold shift is the vacuum step of a blank, which is the same stack with a layer of HfO₂, less this stack's.", "check_against_measurements": "This method missed its check: for six elements, differences between mean shifts were 0.32 V off, where 0.25 was allowed and predicting no change gives 0.44. That supports a large change's direction, and not its size. The other quantities are unchecked. No measured shift was compared for Ga. Measured with Sc alone, in other stacks: −0.05 V for a whole film of its oxide, with fixed charge taken out (Adachi et al., ECS Transactions 11(4), 157, 2007).", "limits": "There is no silicon channel, gate metal or fixed charge, and the layer was put at the interface by hand. The potentials have no explicit long-range electrostatics. PET-MAD's energies favour large dipoles more than r²SCAN's do, so it probably exaggerates differences between layers. The slab's free faces can set its gap. The melt's height is fixed by an assumed volume for each oxide, which the added thickness mostly repeats.", "note": "This is one small glass. Its step scatters from glass to glass by 0.6 to 1.2 V, depending on the layer, so only the mean of many is a prediction. A state's shares are as the DFT code divides it among the atoms, and another division would give other shares.", "zero_of_the_shifts": "The blank only adds HfO₂ to HfO₂, which should shift nothing, yet its vacuum step lies 0.26 ± 0.05 V from that of the stack with no layer, for an unknown cause. So the zero of these shifts is unsure by about that much, and those from the blank were mostly more negative than the measured ones. This layer's mean shift is negative from the blank and positive from the stack with no layer, so the calculation doesn't show which way it moves a threshold.", "threshold_shift_of_all_cells_V": {"mean": -0.206, "standard_error": 0.065, "cells": 125, "mean_from_the_stack_with_no_layer": 0.062}, "r2SCAN": {"vacuum_step_hafnia_less_silica_eV": -0.131, "slab_gap_eV": 3.516, "highest_filled_state_shares": {"O": 0.97, "Si": 0.0, "Hf": 0.03, "Sc": 0.0, "Ga": 0.0}, "lowest_empty_state_shares": {"O": 0.31, "Si": 0.05, "Hf": 0.05, "Sc": 0.57, "Ga": 0.02}, "threshold_shift_V": -1.462, "largest_force_left_eV_per_angstrom": 0.095, "dopants": {"Ga": {"effective_coordination_number": 3.87, "oxygen_bond_angstrom": 1.873, "share_of_its_oxygens_on_Si": 0.14, "share_of_its_oxygens_on_Hf": 0.71}, "Sc": {"effective_coordination_number": 4.41, "oxygen_bond_angstrom": 2.062, "share_of_its_oxygens_on_Si": 0.27, "share_of_its_oxygens_on_Hf": 0.73}}, "Si_O_Si_bridges": 43, "oxygens_on_one_Si": 10, "O_O_bonds": 0}, "structure_from_the_learned_potentials": {"cell_angstrom": [10.5, 10.5, 29.0], "elements": "O O O Si O O Si O O Si Si Si O O Si Si O Si O Si O Si Si Si O O Si O Si O O O Si Si O O Si O O Si O O Si O O O O O O O O O O Si O Si Si O O Si O O O O O O O O Si O O O O O O O Hf Hf Hf Hf Hf Hf O Hf O Hf O O O O Hf O Hf O O O Hf O O Hf O O O O O O Hf Hf O O O O Hf Hf O O O O O O O O O O Hf O O O O O Hf Hf Hf Hf O Hf O Hf O O O O O Hf Sc O Sc Ga O O O Sc Ga O O O Sc O O O O Sc O Sc", "tags": "10010000100000111011110111110010001010000100001011110011000110000111010121122221211111121222112222112211111121212121211121222121221122221212122111111111111111111111", "positions_angstrom": [[3.974, 9.858, 12.303], [1.394, 6.51, 7.648], [8.62, 4.161, 5.391], [1.126, 7.236, 11.318], [8.257, 10.079, 8.931], [5.277, 7.773, 5.863], [3.845, 8.242, 6.431], [9.301, 0.424, 6.829], [4.871, 8.342, 10.351], [4.896, 7.31, 9.142], [1.675, 0.043, 9.017], [8.517, 4.153, 8.519], [9.757, 8.275, 7.562], [2.667, 0.768, 7.98], [7.855, 10.342, 10.515], [6.719, 2.352, 11.528], [3.011, 1.677, 12.407], [6.628, 7.547, 6.717], [4.482, 5.889, 9.767], [2.359, 10.13, 12.044], [3.873, 2.041, 9.919], [7.772, 8.018, 12.458], [4.367, 3.67, 6.434], [5.28, 9.323, 11.542], [8.202, 1.376, 11.259], [9.394, 4.267, 12.407], [8.192, 4.97, 11.554], [2.393, 1.732, 14.944], [2.022, 5.938, 6.266], [6.277, 7.185, 8.284], [8.473, 9.13, 11.44], [3.202, 4.806, 6.299], [3.911, 0.792, 6.969], [8.727, 9.536, 7.48], [6.393, 2.547, 9.932], [3.847, 7.892, 8.035], [0.983, 1.138, 14.441], [3.892, 2.138, 6.011], [4.679, 3.568, 8.023], [0.535, 7.675, 8.369], [0.061, 2.708, 6.56], [7.011, 3.916, 11.98], [7.195, 4.681, 6.062], [7.486, 8.92, 6.649], [1.434, 8.998, 8.613], [0.747, 5.16, 5.549], [1.322, 10.447, 13.309], [3.81, 9.864, 6.188], [0.25, 7.205, 9.914], [6.244, 10.398, 10.748], [6.252, 8.585, 12.611], [1.354, 2.939, 10.818], [7.202, 4.192, 7.599], [10.064, 4.243, 6.211], [8.361, 7.919, 13.971], [3.814, 5.574, 11.237], [5.148, 2.332, 8.952], [7.341, 6.294, 6.0], [0.371, 0.977, 8.816], [2.926, 2.629, 11.088], [2.019, 0.272, 10.57], [2.702, 7.331, 5.676], [9.688, 4.899, 7.662], [8.979, 2.593, 8.636], [5.714, 4.137, 5.584], [2.302, 6.135, 11.211], [3.712, 3.992, 11.464], [8.448, 4.812, 9.969], [9.943, 1.676, 7.684], [4.799, 6.142, 12.371], [5.21, 1.019, 7.965], [1.866, 8.614, 11.676], [10.053, 0.829, 23.609], [10.268, 6.683, 18.547], [9.442, 7.718, 16.367], [1.304, 3.222, 21.593], [3.056, 4.64, 22.074], [1.303, 1.977, 23.181], [8.309, 7.222, 23.184], [10.396, 5.492, 16.847], [6.556, 4.641, 22.074], [6.297, 3.754, 16.96], [5.726, 6.95, 14.812], [8.5, 5.83, 19.429], [5.213, 10.419, 14.935], [3.434, 8.753, 18.191], [9.342, 5.641, 14.964], [8.315, 8.471, 21.601], [5.196, 2.439, 15.916], [1.305, 5.75, 21.794], [10.056, 9.886, 22.087], [1.307, 8.471, 21.601], [1.344, 0.389, 19.485], [10.044, 4.522, 19.882], [10.059, 8.518, 23.563], [3.055, 8.52, 23.557], [8.305, 1.975, 23.179], [3.053, 3.272, 23.549], [4.068, 4.135, 14.335], [7.634, 6.804, 15.674], [10.054, 3.271, 23.554], [4.804, 0.501, 21.79], [4.848, 5.132, 17.504], [5.209, 7.834, 18.948], [6.37, 10.417, 19.997], [3.124, 4.682, 19.981], [4.668, 5.9, 19.409], [4.163, 2.169, 14.096], [4.807, 5.754, 21.786], [0.356, 1.938, 18.636], [6.552, 3.271, 23.545], [1.614, 4.636, 17.631], [3.053, 9.888, 22.083], [6.763, 9.126, 18.545], [3.06, 6.077, 23.602], [9.976, 3.536, 16.322], [8.307, 0.498, 21.795], [2.823, 1.997, 19.441], [8.142, 7.81, 19.064], [4.958, 10.381, 17.866], [3.054, 0.831, 23.605], [6.565, 5.22, 19.863], [1.302, 0.499, 21.796], [4.802, 3.228, 21.59], [6.554, 9.889, 22.082], [10.182, 9.862, 19.911], [6.556, 6.078, 23.601], [6.892, 4.75, 15.051], [8.31, 3.222, 21.593], [8.307, 5.751, 21.79], [9.889, 8.671, 18.19], [4.786, 1.2, 19.569], [4.803, 1.977, 23.175], [4.808, 7.224, 23.18], [10.055, 6.076, 23.606], [10.056, 4.637, 22.078], [1.413, 9.448, 18.02], [1.306, 7.223, 23.185], [5.893, 2.445, 18.462], [6.558, 8.52, 23.554], [3.224, 10.032, 19.89], [4.806, 8.476, 21.598], [6.552, 0.831, 23.603], [1.442, 3.627, 19.36], [10.413, 7.324, 14.415], [7.79, 6.496, 11.864], [10.222, 2.569, 11.724], [5.335, 5.349, 13.91], [8.016, 5.384, 17.445], [1.285, 6.42, 15.698], [6.658, 8.494, 16.545], [6.174, 0.802, 16.383], [5.141, 8.639, 15.343], [2.953, 6.857, 18.493], [0.153, 6.945, 12.564], [8.44, 10.222, 17.725], [9.546, 1.548, 17.042], [3.648, 8.089, 16.289], [5.793, 1.865, 12.724], [10.44, 2.214, 13.67], [0.077, 0.604, 15.682], [8.918, 3.676, 14.682], [7.757, 2.262, 16.233], [2.996, 5.99, 16.705]]}, "structure_after_r2SCAN": {"cell_angstrom": [10.5, 10.5, 29.0], "elements": "O O O Si O O Si O O Si Si Si O O Si Si O Si O Si O Si Si Si O O Si O Si O O O Si Si O O Si O O Si O O Si O O O O O O O O O O Si O Si Si O O Si O O O O O O O O Si O O O O O O O Hf Hf Hf Hf Hf Hf O Hf O Hf O O O O Hf O Hf O O O Hf O O Hf O O O O O O Hf Hf O O O O Hf Hf O O O O O O O O O O Hf O O O O O Hf Hf Hf Hf O Hf O Hf O O O O O Hf Sc O Sc Ga O O O Sc Ga O O O Sc O O O O Sc O Sc", "tags": "10010000100000111011110111110010001010000100001011110011000110000111010121122221211111121222112222112211111121212121211121222121221122221212122111111111111111111111", "positions_angstrom": [[4.022, 9.83, 12.224], [1.394, 6.51, 7.648], [8.62, 4.161, 5.391], [1.172, 7.015, 11.204], [8.257, 10.079, 8.931], [5.277, 7.773, 5.863], [3.845, 8.242, 6.431], [9.301, 0.424, 6.829], [4.903, 8.334, 10.345], [4.896, 7.31, 9.142], [1.675, 0.043, 9.017], [8.517, 4.153, 8.519], [9.757, 8.275, 7.562], [2.667, 0.768, 7.98], [7.893, 10.356, 10.506], [6.776, 2.387, 11.476], [3.079, 1.82, 12.458], [6.628, 7.547, 6.717], [4.553, 5.872, 9.732], [2.413, 9.866, 11.954], [3.924, 1.945, 9.937], [7.916, 7.993, 12.401], [4.367, 3.67, 6.434], [5.362, 9.298, 11.526], [8.241, 1.388, 11.211], [9.441, 4.092, 12.285], [8.272, 4.939, 11.528], [2.602, 1.565, 14.943], [2.022, 5.938, 6.266], [6.277, 7.185, 8.284], [8.553, 9.136, 11.38], [3.202, 4.806, 6.299], [3.911, 0.792, 6.969], [8.727, 9.536, 7.48], [6.431, 2.562, 9.883], [3.847, 7.892, 8.035], [1.219, 0.993, 14.328], [3.892, 2.138, 6.011], [4.679, 3.568, 8.023], [0.535, 7.675, 8.369], [0.061, 2.708, 6.56], [7.002, 3.976, 11.915], [7.195, 4.681, 6.062], [7.486, 8.92, 6.649], [1.434, 8.998, 8.613], [0.747, 5.16, 5.549], [1.524, 10.242, 13.26], [3.81, 9.864, 6.188], [0.242, 7.131, 9.861], [6.29, 10.385, 10.736], [6.365, 8.548, 12.574], [1.504, 2.982, 10.713], [7.202, 4.192, 7.599], [10.064, 4.243, 6.211], [8.65, 7.887, 13.82], [3.898, 5.532, 11.19], [5.148, 2.332, 8.952], [7.341, 6.294, 6.0], [0.371, 0.977, 8.816], [3.043, 2.648, 11.096], [1.984, 0.182, 10.598], [2.702, 7.331, 5.676], [9.688, 4.899, 7.662], [8.979, 2.593, 8.636], [5.714, 4.137, 5.584], [2.341, 5.928, 11.039], [3.95, 3.952, 11.39], [8.477, 4.842, 9.938], [9.943, 1.676, 7.684], [4.772, 6.143, 12.382], [5.21, 1.019, 7.965], [1.979, 8.367, 11.576], [10.558, 0.567, 23.207], [10.742, 6.555, 18.222], [9.831, 7.626, 16.066], [1.809, 2.96, 21.191], [3.561, 4.378, 21.673], [1.808, 1.715, 22.779], [8.814, 6.96, 22.782], [10.849, 5.294, 16.581], [7.06, 4.379, 21.672], [6.726, 3.577, 16.751], [6.171, 6.773, 14.568], [8.968, 5.701, 19.126], [5.517, 10.303, 14.611], [3.884, 8.532, 17.758], [9.702, 5.513, 14.752], [8.82, 8.209, 21.2], [5.541, 2.296, 15.72], [1.81, 5.488, 21.392], [10.561, 9.624, 21.685], [1.812, 8.209, 21.199], [1.856, 0.188, 19.109], [10.543, 4.342, 19.453], [10.564, 8.256, 23.162], [3.56, 8.258, 23.155], [8.81, 1.713, 22.777], [3.558, 3.01, 23.148], [4.255, 4.198, 14.428], [8.018, 6.633, 15.479], [10.559, 3.009, 23.153], [5.309, 0.239, 21.388], [5.316, 4.97, 17.178], [5.673, 7.655, 18.526], [6.865, 10.218, 19.633], [3.61, 4.475, 19.586], [5.125, 5.754, 19.048], [4.302, 2.181, 14.08], [5.312, 5.492, 21.384], [0.83, 1.742, 18.322], [7.057, 3.009, 23.143], [2.101, 4.422, 17.231], [3.558, 9.626, 21.681], [7.21, 8.98, 18.153], [3.565, 5.815, 23.201], [10.357, 3.368, 16.106], [8.812, 0.236, 21.393], [3.318, 1.781, 19.056], [8.568, 7.635, 18.653], [5.413, 10.228, 17.513], [3.559, 0.569, 23.204], [7.041, 5.03, 19.477], [1.808, 0.237, 21.394], [5.307, 2.966, 21.189], [7.059, 9.627, 21.681], [10.68, 9.672, 19.546], [7.061, 5.816, 23.2], [7.248, 4.562, 14.805], [8.816, 2.96, 21.191], [8.812, 5.489, 21.389], [10.351, 8.53, 17.846], [5.263, 0.988, 19.238], [5.308, 1.715, 22.773], [5.313, 6.962, 22.779], [10.56, 5.814, 23.205], [10.561, 4.375, 21.677], [1.879, 9.267, 17.632], [1.812, 6.961, 22.783], [6.41, 2.256, 18.212], [7.062, 8.258, 23.153], [3.707, 9.794, 19.504], [5.311, 8.214, 21.197], [7.057, 0.569, 23.201], [1.939, 3.415, 18.969], [10.754, 7.233, 14.254], [7.868, 6.468, 11.82], [10.4, 2.471, 11.585], [5.633, 5.213, 13.732], [8.466, 5.224, 17.153], [1.672, 6.271, 15.389], [7.065, 8.458, 16.145], [6.57, 0.622, 15.994], [5.548, 8.501, 14.944], [3.424, 6.65, 18.072], [0.201, 6.689, 12.406], [8.872, 10.091, 17.448], [9.862, 1.413, 16.877], [4.061, 7.904, 15.861], [5.862, 1.884, 12.66], [10.717, 2.06, 13.489], [0.291, 0.408, 15.503], [9.2, 3.521, 14.526], [8.137, 2.12, 15.888], [3.458, 5.71, 16.246]]}, "run_times": ["melt and quench of 2 cells with the learned potential PET-MAD, 64 runs (164 atoms): 4,152 to 5,146 s each on 4 vCPUs (AMD EPYC).", "r²SCAN relaxation, 127 runs (164 atoms): 97 to 1,127 s each on 16 vCPUs (AMD EPYC, Intel Xeon).", "HSE06 single point, 4 runs (164 atoms): 407 to 981 s each on 16 vCPUs (AMD EPYC, Intel Xeon)."]}